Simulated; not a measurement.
{"formula": "Na3In3CrO8", "space_group": "R-3m", "property": "orbital make-up of the electronic states", "method": {"name": "r²SCAN+U (U = 1 eV on Cr), with Löwdin's projections of the states", "program": "our DFT code", "known_error": "In our tests on eleven compounds of Cr to Ni, VASP's U, which acts on other orbitals than our DFT code's, gave the d states 1 to 9 points more of the valence edge, in one made the lowest empty state another band's, and moved the d states' centre up by up to 0.4 eV and the anion's p down by up to 0.6 in the five where those were compared, while another choice of orbitals often changes a share by 10 to 60% of itself."}, "notes": ["Our DFT code projects the states on free atoms' orbitals, made orthogonal by Löwdin's method, and our own script averages over energy, so counts and shares are approximate.", "A shell's centre is the mean energy of the middle 80% of its filled states, over all its element's atoms, and its marks are the means around their 10% and 90% points. Its count includes its share of the bonds, so a formally empty shell has one too.", "What a shell has below the lowest energy that is counted, as in the 2s bands of N, O and F, is left out, so its count can be short.", "Energies are from the valence-band top, and states are counted down to −12 eV, or −17 for In 5s. A shell may have gaps between its marks, so its centre is a mean and needn't be a level. Weight in a distant band can pull a mark far out, and the centre too.", "The U lowers the filled states of the shell that it acts on and raises the empty ones, so these figures depend on its size.", "The shares of the highest filled and the lowest empty state are means over any states that are degenerate with them. Those within 0.3 eV can differ, since a flatter band nearby can outweigh that state.", "The rest of the states lies in shells that aren't named, such as most elements' outer s, or in no orbital, as between the atoms. Most metals' empty p shells aren't projected on, so their neighbours' counts and shares take in part of that weight.", "These states are calculated without spin–orbit coupling, which would split In 5p.", "The remaining notes are on the crystal's structure and ground state.", "In our tests on oxides, the gap in r²SCAN with a U missed measured ones by 0.5 eV on average, and was about as often too wide as too narrow.", "r²SCAN+U can choose the wrong magnetic order, or give one to a crystal that really has none."], "caution": "The crystal's structure or ground state is in some doubt; see the notes after the results.", "structure": {"cell": {"a": 6.34, "c": 16.322}, "sites": [["Na", "9d", 0.5, 0, 0.5], ["In", "9e", 0.5, 0, 0], ["Cr", "3a", 0, 0, 0], ["O", "6c", 0, 0, 0.2628], ["O", "18h", 0.1496, 0.8504, 0.0652]], "relaxed_in": "r²SCAN+U (U = 1 eV on Cr)", "starting_structure": "a calculated one from the Alexandria database"}, "values": {"filled_shells": {"In 5s": {"electrons_per_atom": 0.6, "centre_eV": -4.8, "lower_mark_eV": -5.4, "upper_mark_eV": -2.9}, "In 5p": {"electrons_per_atom": 0.7, "centre_eV": -3.21, "lower_mark_eV": -4.3, "upper_mark_eV": -1.4}, "Cr 3d": {"electrons_per_atom": 3.9, "centre_eV": -2.58, "lower_mark_eV": -4.8, "upper_mark_eV": -0.2}, "O 2p": {"electrons_per_atom": 5.0, "centre_eV": -2.16, "lower_mark_eV": -4.4, "upper_mark_eV": -0.6}}, "shares_within_0.3_eV_of_the_valence_band_top_percent": {"O 2p": 51, "Cr 3d": 41, "In 5p": 2, "In 5s": 2, "the rest": 4}, "shares_within_0.3_eV_of_the_conduction_band_bottom_percent": {"Cr 3d": 69, "O 2p": 24, "In 5s": 3, "In 5p": 1, "the rest": 4}, "shares_of_the_highest_filled_state_percent": {"O 2p": 56, "Cr 3d": 38, "In 5p": 2, "In 5s": 1, "the rest": 3}, "shares_of_the_lowest_empty_state_percent": {"Cr 3d": 68, "O 2p": 22, "In 5s": 5, "In 5p": 1, "the rest": 4}}, "ground_state": {"method": "r²SCAN+U", "program": "our DFT code", "energy_above_hull_meV_per_atom": 82, "magnetic_order": "antiferromagnetic"}, "notes_on_the_results": {"notes": ["The remaining notes are on the crystal's structure and ground state.", "The electrons with a U may settle in several states, and this is the lowest that a search found in this cell."]}, "run_times": {"this_property": ["Our DFT code, r²SCAN+U single point with density of states (30 atoms, 75 k-points, 600-point k-mesh for the density of states, spin-polarised): 4.4 min on 16 vCPUs (Intel Xeon)."]}}